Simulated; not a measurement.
{"formula": "Mn2O(BO3)", "space_group": "P2_1/c", "property": "Bader charges", "method": {"name": "r²SCAN+U (U = 1.7 eV on Mn), with Bader's analysis of the density", "program": "our DFT code", "known_error": "In our tests on over 100 crystals, our DFT code's and VASP's mean charges of an element differed by 0.01 e in the median, and by about 0.3 e at most, in perchlorates, where our DFT code's match a calculation with all the electrons."}, "notes": ["Sites are numbered by element in the order of the structure's list, and are given only where an element's atoms differ by 0.05 e or more.", "A Bader charge is not an oxidation state: in a salt it's usually smaller, and in an alloy it also counts how the atoms share the space.", "Our own script averages the atoms' charges, and gives any maximum of the density on a bond between two like atoms of a non-metal or metalloid to those atoms.", "The remaining notes are on the crystal's structure and ground state.", "In our tests on oxides, the gap in r²SCAN with a U missed measured ones by 0.5 eV on average, and was about as often too wide as too narrow.", "r²SCAN+U can choose the wrong magnetic order, or give one to a crystal that really has none."], "structure": {"cell": {"a": 3.262, "b": 9.521, "c": 9.802, "beta": 108.5}, "sites": [["Mn", "4e", 0.1038, 0.0975, 0.3256], ["Mn", "4e", 0.28, 0.616, 0.5601], ["B", "4e", 0.44, 0.1713, 0.6354], ["O", "4e", 0.1053, 0.5115, 0.3869], ["O", "4e", 0.3673, 0.2458, 0.5082], ["O", "4e", 0.3549, 0.0322, 0.6287], ["O", "4e", 0.408, 0.7389, 0.7324]], "relaxed_in": "r²SCAN+U (U = 1.7 eV on Mn)", "starting_structure": "a calculated one from the Materials Project"}, "values": {"mean_charges_e": {"Mn": 1.71, "B": 2.41, "O": -1.46}, "charges_of_unlike_sites_e": {"Mn1": 1.6, "Mn2": 1.82, "O1": -1.22, "O2": -1.52, "O3": -1.57, "O4": -1.52}, "mean_basin_volumes_Å3": {"Mn": 9.1, "B": 1.6, "O": 13.1}}, "ground_state": {"method": "r²SCAN+U", "program": "our DFT code", "energy_above_hull_meV_per_atom": 0, "magnetic_order": "antiferromagnetic"}, "run_times": {"this_property": ["Our DFT code, r²SCAN+U single point with Bader charges (28 atoms, 144 k-points, spin-polarised): 71 s on 16 vCPUs (AMD EPYC)."]}}